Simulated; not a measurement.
{"formula": "ZnHf(SO4)3", "space_group": "R3c", "property": "refractive index and optical absorption", "method": {"name": "r²SCAN by independent particles, moved to HSE06's gap, without excitons, local fields, phonons or spin–orbit coupling", "program": "dft", "known_error": "In our tests on 54 crystals with direct gaps over 1.2 eV, it missed the refractive index measured below the gap by 3% on average, while Abbe numbers were about a quarter too high, and absorption near the edge was often only half the measured."}, "notes": ["The onsets share the error of HSE06's gap. In our tests on 19 crystals other than halides to which it gave over 6 eV, HSE06 missed the measured gap, mostly an edge of absorption, by 0.65 eV on average, and was usually too narrow.", "The remaining notes are on the crystal's structure and ground state.", "The gap in r²SCAN is typically 20 to 30% too narrow, by our tests."], "caution": "Some of these results are doubtful; see the notes after them.", "values": {"refractive_index_at_long_wavelengths": 1.6, "electronic_permittivity": 2.55, "refractive_index_at_589_nm": 1.61, "birefringence_at_long_wavelengths": 0.004, "birefringence_at_589_nm": 0.004, "abbe_number": 60, "onset_of_direct_absorption_at_1_per_μm_eV": 6.74, "onset_above_band_gap_eV": 0.05, "onset_of_direct_absorption_at_10_per_μm_eV": 7.04, "direct_absorption_at_589_nm_per_μm": 0, "efficiency_of_an_ideal_solar_cell_0.5_μm_thick_by_direct_absorption_percent": 0.0}, "structure": {"cell": {"a": 8.683, "c": 22.781}, "sites": [["Zn", "6a", 0, 0, 0.0016], ["Hf", "6a", 0, 0, 0.2086], ["S", "18b", 0.0095, 0.2933, 0.1023], ["O", "18b", 0.0334, 0.2084, 0.7596], ["O", "18b", 0.0443, 0.2155, 0.0513], ["O", "18b", 0.1573, 0.4615, 0.8216], ["O", "18b", 0.1545, 0.47, 0.1139]], "relaxed_in": "r²SCAN", "starting_structure": "a calculated one from the Materials Project"}, "ground_state": {"method": "r²SCAN", "program": "dft", "energy_above_hull_meV_per_atom": 0, "magnetic_order": "none"}, "notes_on_the_results": {"notes": ["Every transition is moved up by 1.31 eV, which makes the least direct gap 6.71 eV, as in HSE06. The band gap in HSE06 is 6.69 eV, and without phonons nothing is absorbed between the two.", "The transition across r²SCAN's least direct gap, at Γ, is weak: its Kane energy 2|p|²/m is 0.14 eV, as a mean over polarisations (0.21 across c and 0.00 along c). That is summed over the 2 transitions within about 0.03 eV of the lowest. The first transition at that point whose mean Kane energy is 1 eV or more lies 0.66 eV higher.", "Some polarisation reaches 1 per μm at 6.72 eV, and at 6.86 eV all of them do, a spread of 0.13 eV. By axis, it is first reached at 6.72 eV across c and 6.86 eV along c.", "Up to 14 eV, the mean ε₂, smoothed, has peaks of 3.0 at 7.5 eV and 3.4 at 11.5 eV.", "Spin–orbit coupling, which is left out, narrows the least direct gap by 0.07 eV, and may move the onsets by as much."]}, "run_times": {"this_property": ["HSE06 single point with band energies (34 atoms, 16 k-points, bands at 3 k-points): 77 s on 16 vCPUs (AMD EPYC).", "r²SCAN single point with independent-particle optics, 2 runs (34 atoms, 50 k-points): 58 s (1 k-point for the optics, 76 empty bands) and 13 min (115 empty bands) on 4 vCPUs (AMD EPYC).", "Together these used 76 vCPU-minutes."]}}